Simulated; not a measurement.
{"formula": "Ba3Ti2O7", "space_group": "Fmm2", "property": "point defect", "of": {"defect": "C on O's site", "site": ["O", "16e", 0.245, 0.0945, 0.2659]}, "method": {"name": "HSE06 supercell at one k-point, with the atoms held where r²SCAN left them after a search in PBEsol, and corrected for its size", "program": "VASP 6.6.1, with our DFT code for the band gap and the permittivities, and pydefect 0.10.1 for the correction", "known_error": "Only two deep acceptors' levels were checked, which were 0.06 and 0.13 eV deeper than measured."}, "notes": ["In such a compound of Ti, HSE06's gap may be too wide as well as too narrow, and the levels' depths err with it.", "The remaining notes are on the crystal's structure and ground state.", "The gap in r²SCAN is typically 20 to 30% too narrow, by our tests."], "caution": "Some of these results are doubtful; see the notes after them.", "values": {"host_band_gap_eV": 3.87, "stable_charges": null, "transition_levels": [{"charges": "+4/-1", "above_valence_band_eV": null, "below_conduction_band_eV": null}, {"charges": "-1/-2", "above_valence_band_eV": 2.76, "below_conduction_band_eV": 1.11}]}, "structure": {"cell": {"a": 5.697, "b": 21.234, "c": 5.714}, "sites": [["Ba", "4a", 0, 0, 0], ["Ba", "8c", 0, 0.1835, 0.0014], ["Ti", "8c", 0, 0.095, 0.4882], ["O", "4a", 0, 0, 0.5147], ["O", "8c", 0, 0.1861, 0.5142], ["O", "16e", 0.245, 0.0945, 0.2659]], "relaxed_in": "r²SCAN", "starting_structure": "a calculated one from the Materials Project"}, "ground_state": {"method": "r²SCAN", "program": "our DFT code", "energy_above_hull_meV_per_atom": 5, "magnetic_order": "none"}, "notes_on_the_results": {"notes": ["Charges from +4 to −2 were calculated, in a supercell of 108 atoms whose images lie 12.1 Å apart. There, at one mean-value k-point, away from Γ, VASP relaxed 24 defect structures with PBEsol, and then, with r²SCAN, the best at each charge that the defect held. A relaxation stops, often at its first step in the second functional, once it is predicted to gain under 4 meV more in the first or 8 meV in the second, and that gain is counted. One that runs out of steps may have up to 50 meV left. The size correction (after Kumagai and Oba) uses a static permittivity of 27 to 50 by axis. Of three sites it is on the one that is lowest at a charge of −2, by 0.40 and 0.44 eV in PBEsol. Its other charges were started only there, and on another site its levels may differ.", "VASP then ran HSE06 on seven of the defect's structures and on the perfect cell, with the atoms held. Those are the states that were stable in r²SCAN or might become so, and the hybrid hasn't tested any other charge. The valence-band top is the perfect cell's highest level, moved by r²SCAN's step from its k-point to the true top, and the gap of 3.9 eV is HSE06's by our DFT code.", "The study in r²SCAN has these doubts. The closed shell at a charge of 0 came out unstable beside a stable open one, from whose structure it wasn't started. So a lower form or spin of it may have been missed, and its energy and levels aren't settled. That charge may be the lowest in mid-gap, so the energy there isn't settled. The hybrid ran only on its structures, so a level beside a charge of 0 isn't settled here either.", "As the Fermi level rises through the gap, the defect's charge seems to go from +4 to −1, then −2. (+4/−1) isn't settled, and came out 2.72 eV above the valence-band top and 1.15 eV below the conduction-band bottom. It takes more than one electron at once (negative U), and there the charge +3 lies 0.24 eV higher, +2 lies 0.01 eV higher, +1 lies 0.03 eV higher and 0 lies 0.06 eV higher. (−1/−2) lies 2.76 eV above the valence-band top and 1.11 eV below the conduction-band bottom.", "Counting from the valence-band top, the study from r²SCAN's energies, in the same gap, has (+4/−1) at 2.58 eV; (−1/−2) at 2.81 eV. Not all of that study's levels are settled.", "At a charge of −2, it has 2 Ti at 1.92 Å and 2 Ba at 2.77 to 2.80 Å, where O had 2 Ti at 1.89 to 2.15 Å and 2 Ba at 2.74 to 2.79 Å. At a charge of −1, with one unpaired electron and 59% of the atoms' spin on one C, it has 2 Ti at 2.00 Å and 4 Ba at 2.78 to 2.88 Å, where O had 2 Ti at 1.89 to 2.15 Å and 4 Ba at 2.74 to 2.88 Å. At a charge of +4, it has 2 O at 1.30 Å and 2 Ba at 2.77 Å, where O had 2 Ti at 1.89 to 2.15 Å and 2 Ba at 2.74 to 2.79 Å (of which 2 Ti are now 2.10 to 3.00 Å away), and lies 1.2 Å off the site, and one O atom has moved 1.4 Å towards the defect's site.", "At a charge of +4, HSE06 leaves a force of 0.8 eV/Å, net of any in the perfect cell, on an atom, so that state might gain up to some tenths of an eV by relaxing.", "No charge more positive than +4 was calculated, though it may reach one, so a level may be missing. Only the nearest neighbours are listed, so longer bonds may be left out."]}, "run_times": {"this_property": ["Our DFT code, r²SCAN single point (12 atoms, 64 k-points): 15 s on 4 vCPUs (Intel Xeon Platinum 8375C).", "Our DFT code, HSE06 single point with band energies (12 atoms, 64 k-points, bands at 2 k-points): 19 min on 16 vCPUs (AMD EPYC).", "Our DFT code, r²SCAN single point with band energies (12 atoms, 135 k-points, bands at 4 k-points): 16 s on 4 vCPUs (AMD EPYC).", "Our DFT code, r²SCAN DFPT Γ-point phonons, permittivity and Born charges with their ground state (12 atoms, 96 k-points, further k-points of its own for the field's response): 36 s on 16 vCPUs (AMD EPYC).", "pydefect, finite-size charge corrections, 32 runs: 2 to 3 s each on 4 vCPUs, summing to 69 s.", "Its runs, timed or not, include those on the perfect crystal, and the semilocal search for the defect's structures."]}}